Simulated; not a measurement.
{"formula": "Ba2ZnBiP", "space_group": "P2_1/m", "property": "refractive index and optical absorption", "method": {"name": "r²SCAN+rVV10 by independent particles, moved to HSE06's gap, without excitons, local fields, phonons or spin–orbit coupling", "program": "dft", "known_error": "In our tests on 54 crystals with direct gaps over 1.2 eV, it missed the refractive index measured below the gap by 3% on average, while Abbe numbers were about a quarter too high, and absorption near the edge was often only half the measured."}, "notes": ["If p, d or f levels of Bi form a band edge, spin–orbit coupling mixes them, which can brighten a weak or forbidden transition, though not one that parity forbids, and can shrink the spread between polarisations.", "The onsets share the error of HSE06's gap. In our tests on 56 compounds of Tl, Pb or Bi, HSE06 without spin–orbit coupling missed the measured gap by 0.5 eV on average, and was usually too wide.", "The remaining notes are on the crystal's structure and ground state.", "Without spin–orbit coupling, the gap in r²SCAN+rVV10 of a compound of Pb, Bi or Po can be far wider than the real one, as it is in PbTe and Bi₂Te₃.", "With spin–orbit coupling a gap in r²SCAN+rVV10 is usually too narrow, so it needn't be nearer the real one than the gap without."], "caution": "Some of these results are doubtful; see the notes after them.", "structure": {"cell": {"a": 7.794, "b": 4.65, "c": 9.96, "beta": 106.88}, "sites": [["Ba", "2e", 0.1984, 0.25, 0.3939], ["Ba", "2e", 0.2322, 0.25, 0.9691], ["Zn", "2e", 0.5236, 0.25, 0.7413], ["Bi", "2e", 0.6783, 0.25, 0.3029], ["P", "2e", 0.8261, 0.25, 0.8261]], "relaxed_in": "r²SCAN+rVV10", "starting_structure": "a calculated one from the Alexandria database"}, "values": {"refractive_index_at_long_wavelengths": 3.21, "electronic_permittivity": 10.3, "refractive_index_at_589_nm": 3.59, "refractive_index_at_589_nm_by_polarisation": {"along b": 3.86, "at 30° from a": 3.57, "at 13° from c": 3.58}, "birefringence_at_long_wavelengths": 0.78, "birefringence_at_589_nm": 0.291, "abbe_number": null, "onset_of_direct_absorption_at_1_per_μm_eV": 1.18, "onset_above_band_gap_eV": 0.36, "onset_of_direct_absorption_at_10_per_μm_eV": 1.66, "direct_absorption_at_589_nm_per_μm": 36, "efficiency_of_an_ideal_solar_cell_0.5_μm_thick_by_direct_absorption_percent": 20.2}, "ground_state": {"method": "r²SCAN+rVV10", "program": "dft", "energy_above_hull_meV_per_atom": 5, "magnetic_order": "none"}, "notes_on_the_results": {"notes": ["Every transition is moved up by 0.27 eV, which makes the least direct gap 0.82 eV, as in HSE06. That is also its band gap.", "The transition across r²SCAN+rVV10's least direct gap, at Γ, is forbidden or nearly so: its Kane energy 2|p|²/m is under 0.01 eV. The first transition at that point whose mean Kane energy is 1 eV or more lies 0.31 eV higher.", "Direct absorption that is under 1 per μm, but can still matter in a thick piece, begins at the least direct gap of 0.82 eV.", "Some polarisation reaches 1 per μm at 1.13 eV, and at 1.63 eV all of them do, a spread of 0.50 eV. The first polarisation lies along b and the last at 25° from c, 90° apart.", "Up to 8 eV, the mean ε₂, smoothed, has a peak of 11 at 2.1 eV.", "Light of 589 nm lies above the direct gap, so the index there is the real part of a complex one, which we haven't tested and which can change fast with the wavelength. The mean index doesn't rise from 656 nm to 486, where it is 3.90 and 3.03, so it has no Abbe number.", "Sunlight (AM1.5G) offers 53.1 mA/cm² above the band gap of 0.82 eV, of which a film 500 nm thick on a mirror, with no reflection at its front, absorbs 41.2. With only the radiative loss of a perfect absorber with that gap, a film's efficiency would be 20.2%.", "Spin–orbit coupling, which is left out, narrows the least direct gap by 0.16 eV, and may move the onsets by as much."]}, "run_times": {"this_property": ["HSE06 single point with band energies (10 atoms, 50 k-points, bands at 7 k-points): 38 s on 16 vCPUs (AMD EPYC).", "r²SCAN+rVV10 single point with independent-particle optics, 2 runs (10 atoms, 96 k-points): 49 s (1 k-point for the optics, 38 empty bands) and 35 min (80 empty bands) on 4 vCPUs (AMD EPYC).", "Together these used 2.6 vCPU-hours."]}}